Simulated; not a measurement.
{"formula": "Na3Tl3SnI8", "space_group": "R-3m", "property": "orbital make-up of the electronic states", "method": {"name": "r²SCAN+rVV10, with Löwdin's projections of the states", "program": "our DFT code", "known_error": "In our tests on 61 crystals, our DFT code and VASP agreed within 0.05 eV on a centre and 1 point on a share nine times in ten, but another choice of orbitals often changes a share by 10 to 60% of itself, and typically moves a centre by 0.1 eV, or by 0.3 for an early metal's d and 0.7 for a metal's p."}, "notes": ["Our DFT code projects the states on free atoms' orbitals, made orthogonal by Löwdin's method, and our own script averages over energy, so counts and shares are approximate.", "A shell's centre is the mean energy of the middle 80% of its filled states, over all its element's atoms, and its marks are the means around their 10% and 90% points. Its count includes its share of the bonds, so a formally empty shell has one too.", "Energies are from the valence-band top, and states are counted down to −17 eV. A shell may have gaps between its marks, so its centre is a mean and needn't be a level. Weight in a distant band can pull a mark far out, and the centre too.", "The shares of the highest filled and the lowest empty state are means over any states that are degenerate with them. Those within 0.3 eV can differ, since a flatter band nearby can outweigh that state.", "The rest of the states lies in shells that aren't named, such as most elements' outer s, or in no orbital, as between the atoms. Most metals' empty p shells aren't projected on, so their neighbours' counts and shares take in part of that weight.", "These states are calculated without spin–orbit coupling, which would split I 5p, Sn 5p and Tl 6p.", "The remaining notes are on the crystal's structure and ground state.", "Without spin–orbit coupling, the gap in r²SCAN+rVV10 of a halide of Tl or Pb is typically about 10% too narrow.", "With spin–orbit coupling a gap in r²SCAN+rVV10 is usually too narrow, so it needn't be nearer the real one than the gap without."], "values": {"filled_shells": {"Tl 6s": {"electrons_per_atom": 2.0, "centre_eV": -4.08, "lower_mark_eV": -5.0, "upper_mark_eV": -0.6}, "Tl 6p": {"electrons_per_atom": 0.9, "centre_eV": null, "lower_mark_eV": null, "upper_mark_eV": -1.4}, "Sn 5s": {"electrons_per_atom": 2.0, "centre_eV": -5.13, "lower_mark_eV": -6.9, "upper_mark_eV": -0.1}, "Sn 5p": {"electrons_per_atom": 1.6, "centre_eV": null, "lower_mark_eV": null, "upper_mark_eV": -1.9}, "I 5p": {"electrons_per_atom": 5.4, "centre_eV": -1.66, "lower_mark_eV": -3.1, "upper_mark_eV": -0.7}}, "shares_within_0.3_eV_of_the_valence_band_top_percent": {"I 5p": 75, "Sn 5s": 18, "Tl 6s": 5, "Tl 6p": 1, "the rest": 1}, "shares_within_0.3_eV_of_the_conduction_band_bottom_percent": {"Sn 5p": 43, "Tl 6p": 29, "I 5p": 14, "the rest": 14}, "shares_of_the_highest_filled_state_percent": {"I 5p": 75, "Sn 5s": 23, "Tl 6p": 1, "the rest": 1}, "shares_of_the_lowest_empty_state_percent": {"Sn 5p": 47, "Tl 6p": 28, "I 5p": 9, "the rest": 16}}, "structure": {"cell": {"a": 9.217, "c": 23.994}, "sites": [["Na", "9d", 0.5, 0, 0.5], ["Tl", "9e", 0.5, 0, 0], ["Sn", "3b", 0, 0, 0.5], ["I", "6c", 0, 0, 0.2407], ["I", "18h", 0.1673, 0.8327, 0.5742]], "relaxed_in": "r²SCAN+rVV10", "starting_structure": "a calculated one from the Alexandria database"}, "ground_state": {"method": "r²SCAN+rVV10", "program": "our DFT code", "energy_above_hull_meV_per_atom": 26, "magnetic_order": "none"}, "notes_on_the_results": {"notes": ["Part of Tl 6p lies far down, among the s bands, which pull its lower mark down to −11.9 eV, and can pull its centre too, which comes out at −3.63 eV, so neither is given as a value.", "Part of Sn 5p lies far down, among the s bands, which pull its lower mark down to −10.1 eV, and can pull its centre too, which comes out at −3.14 eV, so neither is given as a value."]}, "run_times": {"this_property": ["Our DFT code, r²SCAN+rVV10 single point with density of states (15 atoms, 4×4×4 k-mesh, 8×8×8 k-mesh for the density of states): 45 s on 16 vCPUs (Intel Xeon)."]}}